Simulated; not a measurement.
{"formula": "TiOs", "space_group": "Pm-3m", "property": "relaxed structure and ground state", "method": {"name": "LAK", "program": "VASP 6.6.1", "in_general": "The crystal is relaxed with density functional theory in VASP, a plane-wave PAW code, using LAK, a meta-GGA functional, with spin. DFT starts from a learned potential's guess (PET-MAD or PET-OMat) where that lies near the starting structure, and from the starting structure too where the guess goes far. A few collinear magnetic orders are tried wherever a moment survives, and the relaxation keeps the starting symmetry unless such an order lowers it. All this is at 0 K, for perfectly ordered crystals, without zero-point energy, spin–orbit coupling, a Hubbard U or long-range dispersion forces. VASP gives the energies, forces and stresses, and our own optimiser moves the atoms and the cell, with the stress corrected for the finite cutoff."}, "values": {"volume_Å3_per_atom": 15.03, "density_g_per_cm3": 13.15, "formation_energy_eV_per_atom": -0.859, "band_gap_eV": 0.0, "magnetic_order": "none"}, "structure": {"cell": {"a": 3.109}, "sites": [["Ti", "1a", 0, 0, 0], ["Os", "1b", 0.5, 0.5, 0.5]], "relaxed_in": "LAK", "starting_structure": "a measured one from the Crystallography Open Database", "before_relaxation": {"space_group": "Pm-3m", "cell": {"a": 3.08}, "sites": [["Ti", "1a", 0, 0, 0], ["Os", "1b", 0.5, 0.5, 0.5]]}}, "measured": ["Measured at an unlisted temperature: a = 3.080 Å (Russian Metallurgy, page 147, 1971; COD 1537945). The relaxed volume is 2.9% larger."], "notes_on_the_results": {"notes": ["Relaxed TiOs: space group Pm-3m, 2 atoms in the primitive cell, 15.03 Å³ per atom, 13.15 g/cm³", "Neighbours: Ti has 8 Os at 2.69 Å and 6 Ti at 3.11 Å. Os has 8 Ti at 2.69 Å and 6 Os at 3.11 Å.", "Formation energy: −0.859 eV per atom, from ω-Ti (space group P6/mmm, ferrimagnetic in LAK, unlike the real metal; LAK puts this form 16 meV per atom lower than hcp Ti) and hcp Os (space group P6_3/mmc).", "Magnetism: no moments. No lower state came from starting with parallel spins.", "Band gap (LAK): none, so it is a metal. Its electrons could fill whole bands, but these overlap the next by at least 0.89 eV. The density of states at the Fermi level, averaged over about 0.1 eV, is 0.13 per eV per atom."]}, "run_times": {"this_calculation": ["VASP, LAK single point, 3 runs (2 atoms, light settings): from 38 s (256 k-points, spin-polarised) to 55 s (1,372 k-points, spin-polarised) on 4 vCPUs (AMD EPYC), summing to 2.2 min.", "The learned potential PET-OMat, finite-difference Hessian to precondition DFT's relaxation, 2 runs (2 atoms): 8 to 10 s each on 4 vCPUs.", "VASP, LAK relaxation, 2 runs (2 atoms): 86 s (1,458 k-points, 2 steps) and 2.7 min (3,456 k-points, 3 steps) on 4 vCPUs (AMD EPYC).", "VASP, LAK single point with band energies (2 atoms, 1,458 k-points, bands at 140 k-points): 93 s on 4 vCPUs (AMD EPYC).", "Together these used 33 vCPU-minutes."]}}